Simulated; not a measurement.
{"formula": "Li2FeP2O7", "space_group": "P2_1", "property": "refractive index and optical absorption", "method": {"name": "r²SCAN+U by independent particles, moved to HSE06's gap, without excitons, local fields, phonons or spin–orbit coupling", "program": "dft", "known_error": "We have no test on magnets, and in our tests on 54 other crystals with direct gaps over 1.2 eV, it missed the refractive index measured below the gap by 3% on average."}, "notes": ["In a magnet one shift for all transitions is crude, and those within an ion's own shell, which colour many such crystals, are missing.", "The onsets share the error of HSE06's gap. In our tests on 44 magnetic insulators of 3d metals, HSE06 missed the measured gap, mostly an edge of absorption, by 0.7 eV on average, and was usually too wide.", "The remaining notes are on the crystal's structure and ground state.", "In our tests on oxides, the gap in r²SCAN with a U missed measured ones by 0.5 eV on average, and was about as often too wide as too narrow.", "r²SCAN+U can choose the wrong magnetic order, or give one to a crystal that really has none."], "caution": "The crystal's structure or ground state is in some doubt; see the notes after the results.", "structure": {"cell": {"a": 5.045, "b": 8.256, "c": 7.08, "beta": 109.83}, "sites": [["Li", "2a", 0.1694, 0, 0.1485], ["Li", "2a", 0.289, 0.6795, 0.6023], ["Fe", "2a", 0.2046, 0.3555, 0.2233], ["P", "2a", 0.2021, 0.0569, 0.5808], ["P", "2a", 0.3956, 0.6662, 0.0232], ["O", "2a", 0.0776, 0.53, 0.3865], ["O", "2a", 0.1405, 0.1503, 0.3844], ["O", "2a", 0.2122, 0.8155, 0.9959], ["O", "2a", 0.2301, 0.5101, 0.0048], ["O", "2a", 0.3669, 0.9031, 0.584], ["O", "2a", 0.3878, 0.1792, 0.7501], ["O", "2a", 0.4335, 0.1635, 0.1188]], "relaxed_in": "r²SCAN+U (U = 2.5 eV on Fe)", "starting_structure": "a calculated one from the Materials Project"}, "values": {"refractive_index_at_long_wavelengths": 1.61, "electronic_permittivity": 2.58, "refractive_index_at_589_nm": 1.62, "refractive_index_at_589_nm_by_polarisation": {"nearly perpendicular to the ab plane": 1.61, "at 6° from a": 1.62, "along b": 1.63}, "birefringence_at_long_wavelengths": 0.013, "birefringence_at_589_nm": 0.014, "abbe_number": 65, "onset_of_direct_absorption_at_1_per_μm_eV": 5.71, "onset_above_band_gap_eV": 1.53, "onset_of_direct_absorption_at_10_per_μm_eV": 6.63, "direct_absorption_at_589_nm_per_μm": 0, "efficiency_of_an_ideal_solar_cell_0.5_μm_thick_by_direct_absorption_percent": 0.0}, "ground_state": {"method": "r²SCAN+U", "program": "dft", "energy_above_hull_meV_per_atom": 13, "magnetic_order": "antiferromagnetic"}, "notes_on_the_results": {"notes": ["Every transition is moved up by 0.74 eV, which makes the least direct gap 4.18 eV, as in HSE06. That is also its band gap.", "The transition across r²SCAN+U's least direct gap, at Γ, is forbidden or nearly so: its Kane energy 2|p|²/m is under 0.01 eV. No transition at that point up to 3.0 eV higher has a mean Kane energy of 1 eV.", "Direct absorption that is under 1 per μm, but can still matter in a thick piece, begins at the least direct gap of 4.18 eV.", "Some polarisation reaches 1 per μm at 5.69 eV, and at 5.89 eV all of them do, a spread of 0.20 eV. The first polarisation lies at 11° from c and the last at 42° from a, 79° apart. In between, the strongest absorption falls back to 0.94 per μm, at 5.82 eV.", "Up to 11 eV, the mean ε₂, smoothed by 0.1 eV, has peaks of 0.47 at 6.7 eV and 0.67 at 7.7 eV.", "The remaining notes are on the crystal's structure and ground state.", "Another structure of this formula, one from the Materials Project in space group P2_1/c, lies 13 meV per atom below the crystal."]}, "run_times": {"this_property": ["HSE06 single point with band energies (24 atoms, 24 k-points, bands at 4 k-points, spin-polarised): 2.5 min on 16 vCPUs (Intel Xeon).", "r²SCAN+U single point with independent-particle optics (24 atoms, 144 k-points, 148 bands, k·p interpolation between the k-points, spin-polarised): 4.2 min on 16 vCPUs (Intel Xeon).", "r²SCAN+U single point with independent-particle optics (24 atoms, 144 k-points, 1 k-point for the optics, 46 empty bands, spin-polarised): 3.8 min on 16 vCPUs (Intel Xeon).", "Together these used 2.8 vCPU-hours."]}}